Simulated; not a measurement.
{"formula": "K2NaMoF6", "space_group": "Fm-3m", "property": "electronic permittivity and Born charges", "method": {"name": "HSE06 perturbation theory, with the ions held, on the structure from r²SCAN+U (U = 2.7 eV on Mo), in its magnetic order", "program": "dft", "known_error": "In our tests of HSE06 on 15 magnetic insulators, beside four in which it gave no value or didn't finish, the electronic permittivity was typically 6% from the measured one, and no crystal's mean error was much over 10%, except in two compounds of Eu, whose values were 20 and 51% too high, but no tested crystal had a moment on a 4d or 5d metal."}, "notes": ["The indices and the reflectance, at normal incidence, hold well below the gap and above the vibrations, and the polarisability is by Clausius and Mossotti's relation.", "Tensors have x along a and y in the plane of a and b, and a Born tensor is that of the atom at its site's listed position, with a row for each direction of the field.", "The remaining notes are on the crystal's structure and ground state.", "A real form can lie above another if it is made at high pressure or temperature. DFT can also misrank two forms, as r²SCAN puts rutile above anatase, and hcp Co above bcc.", "The gap in r²SCAN+U may be too narrow, but a U on Mo or W can also open a gap in a crystal that is really a metal.", "r²SCAN+U can choose the wrong magnetic order, or give one to a crystal that really has none."], "caution": "Some of these results are doubtful; see the notes after them.", "structure": {"cell": {"a": 8.498}, "sites": [["K", "8c", 0.25, 0.25, 0.25], ["Na", "4a", 0, 0, 0], ["Mo", "4b", 0.5, 0.5, 0.5], ["F", "24e", 0.2585, 0, 0]], "relaxed_in": "r²SCAN+U (U = 2.7 eV on Mo)", "starting_structure": "a measured one from the Crystallography Open Database"}, "values": {"electronic_permittivity": 2.06, "refractive_index": 1.44, "principal_refractive_indices": [1.436, 1.436, 1.436], "birefringence": 0.0, "reflectance_below_the_gap": 0.032, "electronic_polarisability_Å3_per_formula_unit": 9.57, "electronic_permittivity_tensor": [[2.06, 0, 0], [0, 2.06, 0], [0, 0, 2.06]], "born_charges_e": [{"site": "K", "mean": 1.19}, {"site": "Na", "mean": 1.17}, {"site": "Mo", "mean": 2.86}, {"site": "F", "mean": -1.07, "tensor": [[-1.69, 0, 0], [0, -0.76, 0], [0, 0, -0.76]]}]}, "ground_state": {"method": "r²SCAN+U", "program": "dft", "energy_above_hull_meV_per_atom": 8, "magnetic_order": "ferromagnetic", "kind_of_order_is_decided_in_this_method": false}, "notes_on_the_results": {"notes": ["The structure's stability wasn't tested in HSE06. In r²SCAN+U a vibration at Γ is imaginary, at 76i cm⁻¹.", "The remaining notes are on the crystal's structure and ground state.", "The crystal lies 8 meV per atom above another structure of this formula, one from Alexandria in space group P2_1/c.", "The magnetic order is undecided, since the lowest states are too close to rank with confidence.", "The gap depends on the order: in r²SCAN+U and on the same k-points, another state, with opposed spins and no net moment, has a gap that is 0.11 eV wider."]}, "run_times": {"this_property": ["HSE06 single point (10 atoms, 16 k-points, spin-polarised): 14 s on 16 vCPUs (Intel Xeon).", "HSE06 DFPT permittivity and Born charges with their ground state (10 atoms, 16 k-points, further k-points of its own for the field's response, spin-polarised): 95 s on 16 vCPUs (Intel Xeon).", "Together these used 29 vCPU-minutes."]}}